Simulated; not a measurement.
{"formula": "BaEuF5", "space_group": "C2/c", "property": "refractive index and optical absorption", "method": {"name": "r²SCAN by independent particles, moved to HSE06's gap, without excitons, local fields, phonons or spin–orbit coupling", "program": "dft", "known_error": "We have no test on magnets, and in our tests on 54 other crystals with direct gaps over 1.2 eV, it missed the refractive index measured below the gap by 3% on average."}, "notes": ["Spin–orbit coupling, which is left out, splits a partly filled f shell, and may change the gap and this spectrum markedly.", "The onsets share the error of HSE06's gap. We have no test on trivalent europium, whose empty 4f level may set the gap, and in our tests on three chalcogenides of divalent europium, whose gaps start from 4f levels, HSE06 was 1 to 1.5 eV narrower than the measured gap.", "Coordinates of k are in the reciprocal axes of the conventional cell.", "The remaining notes are on the crystal's structure and ground state.", "r²SCAN puts Eu's filled 4f levels too high, which narrows the gap of a compound of divalent Eu or closes it, and its volume can be 5% too small. It also binds trivalent Eu too weakly, by about 0.6 eV for each Eu atom beyond its usual error, in our test against measurement.", "Beside the open 4f shell of trivalent Ce, Eu or Yb, the gap in r²SCAN usually opens at the 4f levels, and was 4 to 8 times too narrow in our tests on five oxides.", "r²SCAN can choose the wrong magnetic order, or give one to a crystal that really has none."], "caution": "Some of these results are doubtful; see the notes after them.", "values": {"refractive_index_at_long_wavelengths": 1.5, "electronic_permittivity": 2.26, "refractive_index_at_589_nm": 1.51, "refractive_index_at_589_nm_by_polarisation": {"at 43° from a": 1.5, "at 46° from c": 1.51, "along b": 1.52}, "birefringence_at_long_wavelengths": 0.018, "birefringence_at_589_nm": 0.019, "abbe_number": 110, "onset_of_direct_absorption_at_1_per_μm_eV": 5.32, "onset_above_band_gap_eV": 0.02, "onset_of_direct_absorption_at_10_per_μm_eV": 6.9, "direct_absorption_at_589_nm_per_μm": 0, "efficiency_of_an_ideal_solar_cell_0.5_μm_thick_by_direct_absorption_percent": 0.0}, "structure": {"cell": {"a": 4.465, "b": 16.386, "c": 5.95, "beta": 92.83}, "sites": [["Ba", "4e", 0, 0.1744, 0.25], ["Eu", "4e", 0, 0.4258, 0.25], ["F", "4e", 0, 0.8813, 0.25], ["F", "8f", 0.0128, 0.3139, 0.0086], ["F", "8f", 0.2263, 0.4628, 0.5976]], "relaxed_in": "r²SCAN", "starting_structure": "a calculated one, made by putting other elements into a structure from the Materials Project or the Crystallography Open Database and relaxing it with the learned potential PET-OMat"}, "ground_state": {"method": "r²SCAN", "program": "dft", "energy_above_hull_meV_per_atom": 0, "magnetic_order": "antiferromagnetic", "kind_of_order_is_decided_in_this_method": false}, "notes_on_the_results": {"notes": ["Every transition is moved up by 4.30 eV, which makes the least direct gap 5.32 eV, as in HSE06. That is also its band gap, to within 0.02 eV.", "The transition across r²SCAN's least direct gap, at a point near k = (0.2, 1, 0.3), is forbidden or nearly so: its Kane energy 2|p|²/m is under 0.01 eV. No transition at that point up to 3.0 eV higher has a mean Kane energy of 1 eV.", "Some polarisation reaches 1 per μm at 5.32 eV, and each has done so by 6.21 eV. But they don't all reach it at once until 6.77 eV.", "Up to 12 eV, the mean ε₂, smoothed by 0.1 eV, has a peak of 0.41 at 7.0 eV.", "The shift exceeds the gap that it corrects, so the strength of the absorption near the edge is uncertain. Where that absorption is strong, the index is uncertain too, even at long wavelengths. In a magnet one shift for all transitions is crude, and those within an ion's own shell, which colour many such crystals, are missing. r²SCAN misplaces the f levels of Eu, so the transitions from or to them are unreliable.", "The remaining notes are on the crystal's structure and ground state.", "Its Eu has a moment of about 6 μB, which marks it as trivalent, or nearly so. The real trivalent ion has no moment in its ground state, since its orbital moment, which is left out here, cancels its spin. r²SCAN also puts its one empty majority-spin 4f level at or just above the Fermi level, which closes any real gap or makes it far too narrow.", "The magnetic order is undecided, since the lowest states are too close to rank with confidence.", "The gap depends on the order: in r²SCAN and on the same k-points, another state, with a net moment of 6.0 μB per formula unit, has a gap that is 0.07 eV narrower."]}, "run_times": {"this_property": ["HSE06 single point with band energies (14 atoms, 36 k-points, bands at 6 k-points, spin-polarised): 54 s on 16 vCPUs (Intel Xeon).", "r²SCAN single point with independent-particle optics (14 atoms, 200 k-points, 100-point k-mesh for the optics, 142 bands, k·p interpolation between the k-points, spin-polarised): 1.9 min on 16 vCPUs (Intel Xeon).", "r²SCAN single point with independent-particle optics (14 atoms, 200 k-points, 1 k-point for the optics, 53 empty bands, spin-polarised): 2.0 min on 16 vCPUs (Intel Xeon).", "Together these used 77 vCPU-minutes."]}}